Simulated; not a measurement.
{"formula": "Ni9InSb2", "space_group": "P4/mmm", "property": "Mössbauer parameters", "of": {"nucleus": "121Sb"}, "method": {"name": "r²SCAN", "program": "dft", "known_error": "In our tests its isomer shifts missed 16 measured ones by 0.5 mm/s on average, and its quadrupole couplings missed 83 measured ones of various elements, three of them Sb's, by 10% in the median."}, "notes": ["The parameters are for atoms at rest. Velocities are for the γ ray of 37.13 keV. The coupling is eQVzz, for the ground level's tabulated quadrupole moment Q of −543 mb (Stone, IAEA, INDC(NDS)-0833, 2021).", "The isomer shift is against InSb, from the density at the nucleus by a straight line that is fitted to the measured shifts of 16 sites. In our tests that line put InSb itself at +0.47 mm/s, and not at zero. How well it ranks similar crystals hasn't been tested.", "Spin–orbit coupling is left out, which can move the gradients at and beside In and Sb. In our tests it moved some heavy elements' by next to nothing, and Bi's in Bi₂Se₃ by over half."], "caution": "Some of these results are doubtful; see the notes after them.", "structure": {"cell": {"a": 3.691, "c": 11.059}, "sites": [["Ni", "1a", 0, 0, 0], ["Ni", "2e", 0, 0.5, 0.5], ["Ni", "2g", 0, 0, 0.3372], ["Ni", "4i", 0, 0.5, 0.1696], ["In", "1c", 0.5, 0.5, 0], ["Sb", "2h", 0.5, 0.5, 0.331]], "relaxed_in": "r²SCAN", "starting_structure": "a calculated one from the Alexandria database"}, "values": {"sites": {"Sb": {"isomer_shift_mm_per_s": 2.91, "quadrupole_coupling_mm_per_s": -0.07, "Vzz_1e21_V_per_m2": 0.171, "asymmetry": 0, "Vzz_axis": "along c"}}}, "ground_state": {"method": "r²SCAN", "program": "dft", "energy_above_hull_meV_per_atom": 31, "magnetic_order": "none"}, "notes_on_the_results": {"notes": ["At Sb, a coarser mesh of k-points changes the quadrupole coupling by 0.01 mm/s.", "By Löwdin's projections, Sb's valence shell holds 1.61 s and 3.56 p electrons, of which the p orbital along the axis of Vzz holds 1.18 electrons, and the two across it 1.19 each on average. These counts move charge from anions to cations, so they compare only between sites with like neighbours, and to about 0.03 electron. In our tests an imbalance of under 0.2 electron followed the gradient poorly. In a few test crystals an s electron was worth about −19 mm/s of shift, and a p electron +1."]}, "run_times": {"this_property": ["r²SCAN single point with electric field gradients (12 atoms, 1,152 k-points): 22 s on 16 vCPUs (AMD EPYC).", "r²SCAN single point with electric field gradients (12 atoms, 588 k-points): 38 s on 4 vCPUs (AMD EPYC).", "r²SCAN single point (12 atoms, 588 k-points): 54 s on 4 vCPUs (AMD EPYC).", "Together these used 12 vCPU-minutes."]}}